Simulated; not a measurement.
{"material": "amorphous Si₈₂B₁₈ oxide", "nominal_atomic_percent": {"B": 6.19, "O": 65.64, "Si": 28.18}, "how_its_cells_were_made": "The learned potential PET-MAD-S 1.6 cooled 6 melts of about 99 atoms (starting temperature 4400 to 4500 K) at 120 K/ps, with its pressure corrected to DFT's, to 45% of their starting temperature, and then to 300 K in a few ps. VASP, in r²SCAN+rVV10 without spin, then relaxed each glass's atoms and volume at 0 K. Springs kept the hot anions from pairing. So fast a quench leaves more disorder than a real glass has, and the composition may really crystallise or unmix.", "caution": "Some of these results are doubtful; see the notes after them.", "cell": "Number 6 of 6. One cell's values scatter about the glass's.", "atoms_in_the_cell": {"B": 6, "O": 65, "Si": 28}, "structure": {"method": "A learned potential's quench, last relaxed in r²SCAN+rVV10 by our DFT code.", "cubic_cell_side_angstrom": 11.202, "positions_angstrom": {"B": [[3.37, 6.94, 3.31], [4.77, 8.21, 6.41], [2.81, 2.52, 5.91], [4.69, 0.05, 3.64], [6.98, 0.1, 4.45], [6.43, 5.33, 3.05]], "O": [[6.53, 9.12, 2.88], [6.24, 10.65, 0.64], [10.88, 5.88, 1.75], [8.24, 10.75, 9.43], [8.91, 6.31, 11.18], [8.92, 1.71, 8.05], [0.38, 2.05, 1.08], [8.7, 9.16, 7.32], [2.47, 5.62, 5.83], [9.02, 4.27, 8.49], [1.31, 1.01, 8.38], [8.62, 2.48, 4.64], [7.7, 10.77, 5.49], [1.97, 1.4, 3.03], [7.7, 4.84, 5.37], [7.41, 2.31, 9.75], [5.69, 8.22, 7.43], [4.92, 6.25, 9.08], [6.54, 6.59, 3.35], [2.38, 1.27, 5.59], [1.53, 7.8, 8.68], [10.05, 3.96, 0.14], [9.54, 8.43, 9.71], [2.39, 5.45, 9.25], [7.74, 8.15, 5.06], [2.5, 2.69, 9.84], [9.09, 2.24, 1.94], [5.14, 8.15, 5.07], [11.19, 5.79, 7.92], [3.43, 7.05, 11.04], [10.19, 0.66, 3.71], [2.76, 3.13, 1.25], [6.98, 6.01, 7.54], [3.88, 7.66, 2.3], [10.93, 0.38, 6.27], [2.32, 7.48, 3.96], [7.57, 0.57, 3.31], [4.33, 1.39, 11.2], [6.38, 4.15, 2.73], [2.66, 2.98, 7.19], [3.46, 8.21, 6.74], [5.64, 0.13, 4.61], [8.13, 8.72, 0.68], [1.69, 10.02, 7.22], [9.93, 9.51, 4.99], [7.12, 7.61, 9.62], [10.14, 4.07, 6.15], [1.06, 10.49, 4.33], [4.78, 0.54, 2.38], [0.94, 7.76, 6.17], [9.56, 4.59, 3.57], [6.77, 3.41, 7.36], [10.69, 10.42, 8.59], [9.67, 1.38, 10.7], [3.4, 3.32, 4.96], [4.25, 4.32, 10.75], [0.26, 6.01, 4.35], [5.12, 5.04, 5.95], [3.79, 9.83, 0.65], [5.69, 8.08, 0.61], [0.32, 3.34, 8.39], [0.23, 6.16, 10.47], [3.9, 5.7, 3.68], [3.52, 10.67, 4.02], [0.87, 3.84, 2.97]], "Si": [[0.54, 11.08, 7.59], [6.69, 9.19, 1.23], [7.97, 3.03, 8.37], [1.48, 6.71, 5.1], [8.51, 9.39, 5.74], [1.02, 6.31, 9.08], [10.07, 2.42, 0.66], [1.49, 2.61, 2.1], [9.28, 9.68, 8.74], [8.87, 1.52, 3.36], [3.53, 2.85, 11.06], [10.46, 4.36, 7.72], [10.31, 5.56, 0.27], [9.02, 4.0, 4.97], [2.23, 0.37, 4.23], [3.76, 5.74, 10.08], [8.56, 1.12, 9.57], [3.73, 4.9, 5.11], [11.03, 5.08, 3.13], [6.17, 7.05, 8.46], [6.6, 4.81, 6.55], [8.4, 7.73, 10.61], [6.46, 8.02, 4.1], [10.78, 10.86, 4.83], [4.72, 0.03, 0.85], [1.72, 2.55, 8.45], [4.1, 8.19, 0.8], [1.94, 8.45, 7.24]]}}, "density": {"method": "The volume that VASP's r²SCAN+rVV10 gave after the learned potential's quench.", "known_error": "It was 4% from the measured density (root mean square) in 45 oxide glasses and dense films.", "g_per_cm3": 2.23}, "thermal_conductivity": {"method": "Calculated by the harmonic theory of Allen and Feldman, in r²SCAN+rVV10 without spin, by our plane-wave PAW DFT code. That relaxed the cell's atoms again at its volume, to 0.003 eV/Å, and found its force constants by perturbation theory, at 500 eV and Γ. They were interpolated to 4×4×4 wavevectors, with the long-ranged forces of the Born charges. A mode's diffusivity sums its couplings to the others by the heat flux, and we gave that sum's delta function a Gaussian's standard deviation of 1.6 meV, which is four spacings of the lower half of the modes. The modes have Bose–Einstein statistics, and the structure is frozen at every temperature. Anharmonicity, the long free paths of sound waves, any electrons' heat and a film's interfaces are left out.", "known_error": "It usually reads low, and it failed its check on films. For about 55 bulk oxide glasses at room temperature, it gave a median 0.8 of the measured value, and 0.65 to 1.1 for eight in ten. About a quarter of those were measured as diffusivities, which we multiplied by our own heat capacities. For 19 oxide and nitride films the median was 0.8 too, but that range was 0.5 to 1.6, and it predicted the changes between one laboratory's films no better than assuming none. In–Zn and In–Ga–Zn oxides read 0.45 to 0.75, and no oxide of Hf or Zr could be checked. Other temperatures are nearly unchecked, and the cold values can be much lower still, as Si₃N₄'s was at 100 K.", "at_300_k_w_per_m_k": 0.883, "along_x_y_and_z_at_300_k_w_per_m_k": [0.867, 0.791, 0.992], "by_temperature_w_per_m_k": {"100 K": 0.442, "150 K": 0.614, "200 K": 0.733, "250 K": 0.819, "300 K": 0.883, "400 K": 0.972, "500 K": 1.03, "600 K": 1.06}}, "dielectric_response": {"method": "Perturbation theory in r²SCAN+rVV10 by our DFT code, on a shifted 2×2×2 mesh, with the ions' part from the harmonic modes at Γ. One soft mode can dominate that part in a cell.", "known_error": "These weren't themselves checked against measurements. In 356 oxide cells both constants were a median 2% above those of a method in VASP, whose static constant erred by about 25% against measured oxides. That one was 1.6 to 1.8 times too high for five of nine films with much La or Zr, and only 0.4 to 0.6 of the four highest measured constants, those of Nb₂O₅, SrTa₂O₆, LaLuO₃ and a bismuth borate.", "electronic_dielectric_constant": 2.18, "static_dielectric_constant": 3.85, "mean_born_charges_e": {"B": 2.11, "O": -1.59, "Si": 3.23}}, "notes_on_the_results": {"caution": ["In this cell, as last relaxed in r²SCAN+rVV10 by our DFT code, boron has only two neighbours within 2 Å at 1 of 6 sites. The learned potential's fast quench often leaves such atoms, which a real glass needn't have. In r²SCAN+rVV10, cells with them typically have a harmonic mode at 1,800 to 2,100 cm⁻¹, which cells without them lack."]}, "run_times": ["r²SCAN+rVV10 relaxation, perturbation theory with a field and Allen–Feldman sums in our DFT code (99 atoms): 373 s on 16 vCPUs (AMD EPYC)."]}